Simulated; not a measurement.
{"series": "Ions by the loss of Cl from SiClBrIₙ, in the gas", "what_changes": "the number of I ligands, n", "about": "These values are gathered from the members' own records, and the series may have further members that aren't given here. A pair of members is compared in the methods that have both. The methods disagree on it if two put it in opposite orders, each by more than any stated margin, and it's otherwise too close to tell if one is within that margin. Signs are counted likewise. A percentage is null where the mean size is within the margin. Agreement between methods doesn't show that they're right.", "quantities": [{"quantity": "the threshold at 0 K of dissociative attachment, with the electron on what is lost, in eV", "methods_and_checks": ["A threshold is the least energy that an electron has to bring for the parts at rest, with no barrier or resonance calculated, and a negative one means that the step gives out energy. Single points in PySCF, in a triple-zeta basis with diffuse functions (quadruple zeta for CCSD(T)), on ωB97X-D3(BJ) structures, with a shared spin–orbit shift and, unless the value is vertical, zero-point energy. A member may never have been made. Each ion has the lowest form that any start reached. Other isomers weren't searched for, and may lie lower. Thresholds of attachment aren't checked against measurements."], "members": [{"member": "e⁻ + SiClBr → SiBr + Cl⁻", "ωB97M-V": 0.9, "PBE0-D3(BJ)": 0.83, "r²SCAN-D4": 0.81, "B2GP-PLYP-D3(BJ)": 0.82, "CCSD(T)": 0.82}, {"member": "e⁻ + SiClBrI → SiBrI + Cl⁻", "ωB97M-V": -0.77, "PBE0-D3(BJ)": -0.47, "r²SCAN-D4": -0.4, "B2GP-PLYP-D3(BJ)": -0.6, "CCSD(T)": -0.68}, {"member": "e⁻ + SiClBrI2 → SiBrI2 + Cl⁻", "ωB97M-V": 0.84, "PBE0-D3(BJ)": 0.72, "r²SCAN-D4": 0.64, "B2GP-PLYP-D3(BJ)": 0.77, "CCSD(T)": 0.81}], "agreement": {"margin": 0.05, "all methods": {"on_each_member's_sign": {"agree": 3, "disagree": 0}, "on_each_pair's_order": {"agree": 2, "disagree": 0, "too_close_to_tell": 1}}, "PBE0-D3(BJ) against ωB97M-V": {"on_each_member's_sign": {"agree": 3, "disagree": 0}, "on_each_pair's_order": {"agree": 3, "disagree": 0}, "mean_difference": 0.0367, "mean_absolute_difference_as_percent_of_the_mean_size": 19.5, "mean_absolute_difference_in_changes_between_members_as_percent_of_their_mean_size": 25.1}, "r²SCAN-D4 against ωB97M-V": {"on_each_member's_sign": {"agree": 3, "disagree": 0}, "on_each_pair's_order": {"agree": 3, "disagree": 0}, "mean_difference": 0.0267, "mean_absolute_difference_as_percent_of_the_mean_size": 26.3, "mean_absolute_difference_in_changes_between_members_as_percent_of_their_mean_size": 34.1}, "B2GP-PLYP-D3(BJ) against ωB97M-V": {"on_each_member's_sign": {"agree": 3, "disagree": 0}, "on_each_pair's_order": {"agree": 2, "disagree": 0, "too_close_to_tell": 1}, "mean_difference": 0.00667, "mean_absolute_difference_as_percent_of_the_mean_size": 12.7, "mean_absolute_difference_in_changes_between_members_as_percent_of_their_mean_size": 15.0}, "CCSD(T) against ωB97M-V": {"on_each_member's_sign": {"agree": 3, "disagree": 0}, "on_each_pair's_order": {"agree": 2, "disagree": 0, "too_close_to_tell": 1}, "mean_difference": -0.00667, "mean_absolute_difference_as_percent_of_the_mean_size": 8.0, "mean_absolute_difference_in_changes_between_members_as_percent_of_their_mean_size": 10.2}}}, {"quantity": "the threshold at 0 K of dissociative ionisation, in eV", "methods_and_checks": ["A threshold is the least energy that an electron has to bring for the parts at rest, with no barrier or resonance calculated, and a negative one means that the step gives out energy. Single points in PySCF, in a triple-zeta basis with diffuse functions (quadruple zeta for CCSD(T)), on ωB97X-D3(BJ) structures, with a shared spin–orbit shift and, unless the value is vertical, zero-point energy. A member may never have been made. Each ion has the lowest form that any start reached. Other isomers weren't searched for, and may lie lower. The check that follows covers only the members that are marked as within it. On 16 measured thresholds of dissociative ionisation (of halomethanes, three hydrides and three carbonyls), ωB97M-V is off by a mean of 0.25 eV (2.1%), which passes the limit of 3% that was set beforehand, as do its trends."], "members": [{"member": "e⁻ + SiClBr → SiBr⁺ + Cl + 2 e⁻", "ωB97M-V": 11.59, "PBE0-D3(BJ)": 11.74, "r²SCAN-D4": 11.8, "B2GP-PLYP-D3(BJ)": 11.56, "CCSD(T)": 11.61}, {"member": "e⁻ + SiClBrI → SiBrI⁺ + Cl + 2 e⁻", "ωB97M-V": 11.81, "PBE0-D3(BJ)": 11.87, "r²SCAN-D4": 11.88, "B2GP-PLYP-D3(BJ)": 11.75, "CCSD(T)": 11.79}, {"member": "e⁻ + SiClBrI2 → SiBrI2⁺ + Cl + 2 e⁻", "ωB97M-V": 11.73, "PBE0-D3(BJ)": 11.65, "r²SCAN-D4": 11.64, "B2GP-PLYP-D3(BJ)": 11.56, "CCSD(T)": 11.65}], "agreement": {"margin": 0.05, "all methods": {"on_each_member's_sign": {"agree": 3, "disagree": 0}, "on_each_pair's_order": {"agree": 2, "disagree": 1}}, "PBE0-D3(BJ) against ωB97M-V": {"on_each_member's_sign": {"agree": 3, "disagree": 0}, "on_each_pair's_order": {"agree": 2, "disagree": 1}, "mean_difference": 0.0433, "mean_absolute_difference_as_percent_of_the_mean_size": 0.8, "mean_absolute_difference_in_changes_between_members_as_percent_of_their_mean_size": 104.5}, "r²SCAN-D4 against ωB97M-V": {"on_each_member's_sign": {"agree": 3, "disagree": 0}, "on_each_pair's_order": {"agree": 2, "disagree": 1}, "mean_difference": 0.0633, "mean_absolute_difference_as_percent_of_the_mean_size": 1.1, "mean_absolute_difference_in_changes_between_members_as_percent_of_their_mean_size": 136.4}, "B2GP-PLYP-D3(BJ) against ωB97M-V": {"on_each_member's_sign": {"agree": 3, "disagree": 0}, "on_each_pair's_order": {"agree": 2, "disagree": 0, "too_close_to_tell": 1}, "mean_difference": -0.0867, "mean_absolute_difference_as_percent_of_the_mean_size": 0.7, "mean_absolute_difference_in_changes_between_members_as_percent_of_their_mean_size": 63.6}, "CCSD(T) against ωB97M-V": {"on_each_member's_sign": {"agree": 3, "disagree": 0}, "on_each_pair's_order": {"agree": 2, "disagree": 0, "too_close_to_tell": 1}, "mean_difference": -0.0267, "mean_absolute_difference_as_percent_of_the_mean_size": 0.3, "mean_absolute_difference_in_changes_between_members_as_percent_of_their_mean_size": 45.5}}}, {"quantity": "the threshold at 0 K of dissociative attachment, with the electron on what remains, in eV", "methods_and_checks": ["A threshold is the least energy that an electron has to bring for the parts at rest, with no barrier or resonance calculated, and a negative one means that the step gives out energy. Single points in PySCF, in a triple-zeta basis with diffuse functions (quadruple zeta for CCSD(T)), on ωB97X-D3(BJ) structures, with a shared spin–orbit shift and, unless the value is vertical, zero-point energy. A member may never have been made. Each ion has the lowest form that any start reached. Other isomers weren't searched for, and may lie lower. Thresholds of attachment aren't checked against measurements."], "members": [{"member": "e⁻ + SiClBr → SiBr⁻ + Cl", "ωB97M-V": 3.25, "PBE0-D3(BJ)": 2.94, "r²SCAN-D4": 2.9, "B2GP-PLYP-D3(BJ)": 3.04, "CCSD(T)": 2.99}, {"member": "e⁻ + SiClBrI → SiBrI⁻ + Cl", "ωB97M-V": 1.28, "PBE0-D3(BJ)": 1.34, "r²SCAN-D4": 1.41, "B2GP-PLYP-D3(BJ)": 1.32, "CCSD(T)": 1.22}, {"member": "e⁻ + SiClBrI2 → SiBrI2⁻ + Cl", "ωB97M-V": 1.11, "PBE0-D3(BJ)": 1.16, "r²SCAN-D4": 1.2, "B2GP-PLYP-D3(BJ)": 1.15, "CCSD(T)": 1.12}], "agreement": {"margin": 0.05, "all methods": {"on_each_member's_sign": {"agree": 3, "disagree": 0}, "on_each_pair's_order": {"agree": 3, "disagree": 0}}, "PBE0-D3(BJ) against ωB97M-V": {"on_each_member's_sign": {"agree": 3, "disagree": 0}, "on_each_pair's_order": {"agree": 3, "disagree": 0}, "mean_difference": -0.0667, "mean_absolute_difference_as_percent_of_the_mean_size": 7.4, "mean_absolute_difference_in_changes_between_members_as_percent_of_their_mean_size": 17.3}, "r²SCAN-D4 against ωB97M-V": {"on_each_member's_sign": {"agree": 3, "disagree": 0}, "on_each_pair's_order": {"agree": 3, "disagree": 0}, "mean_difference": -0.0433, "mean_absolute_difference_as_percent_of_the_mean_size": 10.1, "mean_absolute_difference_in_changes_between_members_as_percent_of_their_mean_size": 22.4}, "B2GP-PLYP-D3(BJ) against ωB97M-V": {"on_each_member's_sign": {"agree": 3, "disagree": 0}, "on_each_pair's_order": {"agree": 3, "disagree": 0}, "mean_difference": -0.0433, "mean_absolute_difference_as_percent_of_the_mean_size": 5.1, "mean_absolute_difference_in_changes_between_members_as_percent_of_their_mean_size": 11.7}, "CCSD(T) against ωB97M-V": {"on_each_member's_sign": {"agree": 3, "disagree": 0}, "on_each_pair's_order": {"agree": 3, "disagree": 0}, "mean_difference": -0.103, "mean_absolute_difference_as_percent_of_the_mean_size": 5.9, "mean_absolute_difference_in_changes_between_members_as_percent_of_their_mean_size": 12.6}}}]}